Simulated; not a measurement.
{"formula": "Tl3SbS4", "space_group": "P-1", "property": "effective masses", "method": {"name": "r²SCAN+rVV10 without spin–orbit coupling or phonons, as the bare bands' conductivity masses, averaged over each edge's carriers at 300 K", "program": "The DFT code and BoltzTraP2 26.3.1", "known_error": "In our tests against HSE06 with spin–orbit coupling, r²SCAN's mean masses were 8% off for the electrons of 12 semiconductors and 13% off for the holes of nine, which were mostly too light."}, "notes": ["A carrier's mass is the harmonic mean over directions.", "The distance to the next band is the least at one k-point, among the states within 0.1 eV of the edge.", "Spin–orbit coupling on its heavy atoms can change the masses markedly.", "Coordinates of k are in the reciprocal axes of the conventional cell.", "The remaining notes are on the crystal's structure and ground state.", "A measured crystal that otherwise matches it is reported with a distortion to a lower symmetry, which the calculated one lacks.", "The gap in r²SCAN+rVV10 is typically 20 to 30% too narrow, by our tests."], "caution": "Some of these results are doubtful; see the notes after them.", "values": {"electron_mass_mₑ": 0.4, "electron_masses_by_direction_mₑ": {"at 5° from [1−10]": 0.3, "at 26° from [110]": 0.39, "at 16° from c": 0.59}, "electron_density_of_states_mass_mₑ": 0.62, "effective_density_of_conduction_states_at_300_K_per_cm3": 1.2e+19, "conduction_bottom_at": "near k = (0.3, 0.31, −0.34)", "distance_to_the_next_conduction_band_eV": 0.2, "hole_mass_mₑ": 0.99, "hole_masses_by_direction_mₑ": {"at 23° from [101]": 0.59, "at 16° from [10−1]": 0.95, "at 6° from b": 3.8}, "hole_density_of_states_mass_mₑ": 2.5, "effective_density_of_valence_states_at_300_K_per_cm3": 1e+20, "valence_top_at": "near k = (0.53, −0.14, 0.02)", "distance_to_the_next_valence_band_eV": 0.12}, "structure": {"cell": {"a": 6.261, "b": 6.353, "c": 11.623, "alpha": 94.55, "beta": 98.6, "gamma": 103.88}, "sites": [["Tl", "2i", 0.0409, 0.0566, 0.2875], ["Tl", "2i", 0.2281, 0.7766, 0.006], ["Tl", "2i", 0.291, 0.7611, 0.4867], ["Sb", "2i", 0.442, 0.4784, 0.7567], ["S", "2i", 0.1866, 0.5456, 0.2289], ["S", "2i", 0.2444, 0.3135, 0.5683], ["S", "2i", 0.2816, 0.2978, 0.9037], ["S", "2i", 0.4433, 0.8485, 0.7732]], "relaxed_in": "r²SCAN+rVV10", "starting_structure": "a measured one from the Crystallography Open Database"}, "ground_state": {"method": "r²SCAN+rVV10", "program": "dft", "energy_above_hull_meV_per_atom": 0, "magnetic_order": "none"}, "notes_on_the_results": {"notes": ["HSE06 puts the valence top near k = (0.41, −0.58, 0.01), so the holes' masses may differ from these.", "The remaining notes are on the crystal's structure and ground state.", "The crystal's relaxation began in space group P1 with 16 atoms in the primitive cell, and ended within 0.03 Å of the higher symmetry of space group P-1."]}, "run_times": {"this_property": ["r²SCAN+rVV10 single point with band energies, 5 runs (16 atoms, 24 k-points): from 20 s (bands at 71 k-points) to 53 s (bands at 280 k-points) on 16 vCPUs (AMD EPYC), summing to 3.6 min.", "r²SCAN+rVV10 single point with band energies (16 atoms, 24 k-points, bands at 2 k-points): 23 s on 4 vCPUs (AMD EPYC).", "BoltzTraP2, band interpolation and Boltzmann transport (16 atoms, 6 bands, 563 irreducible k-points): 6 s on 4 vCPUs (AMD EPYC).", "Together these used 60 vCPU-minutes."]}}